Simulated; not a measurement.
{"material": "monolayer WSe₂ on VN(100)", "family": "contacts to monolayer semiconductors", "design": {"channel": "WSe2", "contact": "VN", "face": null}, "system": "monolayer WSe₂ on VN(100)", "channel": "WSe₂", "contact": "VN", "contact_structure": "rock salt", "contact_face": "(100)", "method": "One unstrained sheet on a slab of the contact, relaxed in r²SCAN+rVV10 by our DFT code, with 0.1 eV of Gaussian smearing, from a structure that the learned potential PET-MAD had chosen and relaxed. The free sheet's HSE06 band edges, with spin–orbit shifts from r²SCAN in VASP, are placed by the electrostatic potential at the sheet's innermost atoms. The values are the cells' weighted mean.", "check_against_measurements": {"summary": "Against published spectra of 18 monolayers on clean conductors (such as those of Bruix et al.), hole barriers were 0.20 eV off (root mean square, and 0.64 at worst), and the change from one channel to another 0.13 eV off, while three monolayer transistors' electron barriers (Xing et al. and Liu et al.) were 0.16 to 0.63 eV under the calculated ones. The change from one contact to another is much less sure: in those spectra it was 0.23 eV off, no better than predicting no change (0.20), and in devices, mostly of thicker flakes that were calculated as one sheet, it was 0.34 eV off against 0.42, a gain that rests on one laboratory's series, with only 5 of 14 large calculated changes measured at half their size or more. One more measured contact gave no result, as its relaxation didn't settle. A later comparison, with one spectrum each of MoSSe, WSSe, PtTe₂, phosphorene, arsenene and PbI₂ (such as that of Sakano et al.), was worse: their hole barriers were 0.38 eV off (0.73 for phosphorene), and a change of channel 0.41 eV, against 0.73 for predicting none. Beyond those, only the dichalcogenides of Mo and W, PtSe₂, InSe and GaSe were compared. The other properties, the metallic compounds and most of the other contacts weren't.", "properties": {"electron barrier": {"bar": "missed, with an error of 0.23 eV in a change of contact in spectra, against 0.20 for predicting no change, though it met the bar in devices and, over all the spectra, for a change of channel", "least_change_taken_as_resolved": "0.45 eV"}, "hole barrier": {"bar": "missed, with an error of 0.23 eV in a change of contact in spectra, against 0.20 for predicting no change, though it met the bar in devices and, over all the spectra, for a change of channel", "least_change_taken_as_resolved": "0.45 eV"}}, "failed": {"a barrier's change between two contacts, against spectra": "an error in a change of 0.23 eV, against a bar of 0.40 and 0.20 for predicting no change, though it beat that against devices"}}, "limits": "This is an ideal, clean and static contact to an undoped sheet, unlike a metal that is evaporated straight onto one. The free sheet's edges are moved rigidly, which leaves out the contact's screening of the gap and the mixing of their states. Barriers read from transistors can be far lower. Only pure Fe, Co and Ni have spin, and no charge density wave is looked for. The sheet can shift one thin slab's work function by up to about 0.3 eV.", "definitions": "The electron barrier is the sheet's conduction edge less the Fermi level, and the hole barrier the Fermi level less its valence edge. The spacing is between the two facing planes of atoms. The work of separation parts the two without letting either relax.", "free_sheet": {"structure": "2H", "lattice_A": [3.299, 3.299], "ionisation_energy_eV": 5.229, "electron_affinity_eV": 3.48}, "values": {"electron_barrier_eV": 0.437, "hole_barrier_eV": 1.313, "work_function_of_slab_underside_eV": 3.79, "vacuum_level_change_on_adding_sheet_eV": 0.151, "rigid_work_of_separation_J_per_m2": 0.573, "spacing_between_outer_planes_A": 3.001}, "cells": [{"contact_thickness": "5 planes", "contact_strains": [-0.0025, -0.0127], "area_A2": 65.97, "weight": 0.5, "values": {"electron_barrier_eV": 0.48, "hole_barrier_eV": 1.269, "work_function_of_slab_underside_eV": 3.805, "vacuum_level_change_on_adding_sheet_eV": 0.182, "rigid_work_of_separation_J_per_m2": 0.563, "spacing_between_outer_planes_A": 3.022}, "largest_force_eV_per_A": 0.028, "structure_from_learned_potential": {"cell_A": [[0.0, 5.714, 0.0], [-11.546, -2.857, 0.0], [0.0, 0.0, 28.645]], "symbols": ["W", "Se", "Se", "W", "Se", "Se", "W", "Se", "Se", "W", "Se", "Se", "W", "Se", "Se", "W", "Se", "Se", "W", "Se", "Se", "V", "V", "V", "V", "V", "V", "V", "V", "N", "N", "N", "N", "N", "N", "N", "N", "V", "V", "V", "V", "V", "V", "V", "V", "N", "N", "N", "N", "N", "N", "N", "N", "V", "V", "V", "V", "V", "V", "V", "V", "N", "N", "N", "N", "N", "N", "N", "N", "V", "V", "V", "V", "V", "V", "V", "V", "N", "N", "N", "N", "N", "N", "N", "N", "V", "V", "V", "V", "V", "V", "V", "V", "N", "N", "N", "N", "N", "N", "N", "N"], "positions_A": [[-9.925, 3.808, 19.961], [-9.913, 5.722, 21.626], [-9.916, 5.714, 18.323], [-6.632, 3.817, 19.948], [-6.614, 5.723, 21.62], [-6.599, 5.721, 18.295], [-8.264, 6.682, 19.951], [-8.27, 8.577, 21.633], [-8.293, 8.58, 18.281], [-3.334, 3.826, 19.949], [-3.324, 5.721, 21.631], [-3.301, 5.725, 18.28], [-4.963, 6.676, 19.947], [-4.979, 8.58, 21.62], [-4.997, 8.579, 18.29], [-0.024, 3.826, 19.964], [-0.024, 5.72, 21.645], [-0.022, 5.716, 18.284], [-1.669, 6.664, 19.96], [-1.682, 8.579, 21.624], [-1.678, 8.571, 18.324], [0.04, -0.156, 15.264], [-2.92, 0.128, 15.264], [-5.955, -0.003, 15.251], [-8.659, -0.038, 15.215], [-0.04, 2.85, 15.214], [-2.818, 2.84, 15.217], [-5.581, 2.867, 15.256], [-8.643, 2.966, 15.261], [-10.122, -1.436, 15.41], [-1.422, 1.41, 15.415], [-4.326, 1.434, 15.426], [-7.22, 1.452, 15.403], [-10.079, 1.397, 15.414], [-1.448, 4.282, 15.422], [-4.311, 4.316, 15.403], [-7.204, -1.446, 15.429], [-10.102, 1.428, 13.323], [-1.443, 4.285, 13.323], [-4.33, 4.285, 13.323], [-7.216, -1.428, 13.323], [-10.102, -1.428, 13.323], [-1.443, 1.428, 13.323], [-4.33, 1.428, 13.323], [-7.216, 1.428, 13.323], [-8.659, 2.857, 13.344], [-11.546, 2.857, 13.344], [-2.886, 0.0, 13.344], [-5.773, 0.0, 13.344], [-8.659, 0.0, 13.344], [-11.546, 0.0, 13.344], [-2.886, 2.857, 13.344], [-5.773, 2.857, 13.344], [-8.659, 0.0, 11.382], [-11.546, 0.0, 11.382], [-2.886, 2.857, 11.382], [-5.773, 2.857, 11.382], [-8.659, 2.857, 11.382], [-11.546, 2.857, 11.382], [-2.886, 0.0, 11.382], [-5.773, 0.0, 11.382], [-7.216, 1.428, 11.206], [-10.102, 1.428, 11.206], [-1.443, 4.285, 11.206], [-4.33, 4.285, 11.206], [-7.216, -1.428, 11.206], [-10.102, -1.428, 11.206], [-1.443, 1.428, 11.206], [-4.33, 1.428, 11.206], [-7.216, -1.428, 9.054], [-10.102, -1.428, 9.054], [-1.443, 1.428, 9.054], [-4.33, 1.428, 9.054], [-7.216, 1.428, 9.054], [-10.102, 1.428, 9.054], [-1.443, 4.285, 9.054], [-4.33, 4.285, 9.054], [-5.773, 0.0, 9.217], [-8.659, 0.0, 9.217], [0.0, 2.857, 9.217], [-2.886, 2.857, 9.217], [-5.773, 2.857, 9.217], [-8.659, 2.857, 9.217], [0.0, 5.714, 9.217], [-2.886, 0.0, 9.217], [-5.773, 2.857, 7.262], [-8.659, 2.857, 7.262], [0.0, 0.0, 7.262], [-2.886, 0.0, 7.262], [-5.773, 0.0, 7.262], [-8.659, 0.0, 7.262], [0.0, 2.857, 7.262], [-2.886, 2.857, 7.262], [-4.33, 4.285, 7.0], [-7.216, -1.428, 7.0], [-10.102, -1.428, 7.0], [-1.443, 1.428, 7.0], [-4.33, 1.428, 7.0], [-7.216, 1.428, 7.0], [-10.102, 1.428, 7.0], [-1.443, 4.285, 7.0]]}, "structure_after_dft": {"cell_A": [[0.0, 5.714, 0.0], [-11.546, -2.857, 0.0], [0.0, 0.0, 28.645]], "symbols": ["W", "Se", "Se", "W", "Se", "Se", "W", "Se", "Se", "W", "Se", "Se", "W", "Se", "Se", "W", "Se", "Se", "W", "Se", "Se", "V", "V", "V", "V", "V", "V", "V", "V", "N", "N", "N", "N", "N", "N", "N", "N", "V", "V", "V", "V", "V", "V", "V", "V", "N", "N", "N", "N", "N", "N", "N", "N", "V", "V", "V", "V", "V", "V", "V", "V", "N", "N", "N", "N", "N", "N", "N", "N", "V", "V", "V", "V", "V", "V", "V", "V", "N", "N", "N", "N", "N", "N", "N", "N", "V", "V", "V", "V", "V", "V", "V", "V", "N", "N", "N", "N", "N", "N", "N", "N"], "positions_A": [[-9.92, 3.841, 20.018], [-9.914, 5.747, 21.686], [-9.91, 5.744, 18.359], [-6.625, 3.842, 20.02], [-6.613, 5.747, 21.687], [-6.6, 5.744, 18.354], [-8.262, 6.701, 20.022], [-8.272, 8.603, 21.687], [-8.281, 8.601, 18.347], [-3.325, 3.844, 20.022], [-3.315, 5.746, 21.687], [-3.304, 5.745, 18.347], [-4.962, 6.699, 20.02], [-4.974, 8.604, 21.686], [-4.986, 8.601, 18.354], [-0.021, 3.844, 20.023], [-0.02, 5.746, 21.687], [-0.02, 5.743, 18.344], [-1.666, 6.698, 20.019], [-1.672, 8.604, 21.687], [-1.679, 8.601, 18.359], [0.001, 0.06, 15.238], [-2.898, 0.103, 15.236], [-5.812, -0.027, 15.223], [-8.647, -0.068, 15.207], [-0.006, 2.799, 15.206], [-2.895, 2.79, 15.207], [-5.733, 2.844, 15.224], [-8.647, 2.96, 15.236], [-10.108, -1.422, 15.483], [-1.439, 1.429, 15.484], [-4.367, 1.417, 15.464], [-7.239, 1.428, 15.413], [-10.105, 1.434, 15.386], [-1.444, 4.288, 15.389], [-4.305, 4.287, 15.418], [-7.182, -1.44, 15.468], [-10.102, 1.428, 13.329], [-1.443, 4.285, 13.329], [-4.33, 4.285, 13.329], [-7.216, -1.428, 13.329], [-10.102, -1.428, 13.329], [-1.443, 1.428, 13.329], [-4.33, 1.428, 13.329], [-7.216, 1.428, 13.329], [-8.659, 2.857, 13.316], [-11.546, 2.857, 13.316], [-2.886, 0.0, 13.316], [-5.773, 0.0, 13.316], [-8.659, 0.0, 13.316], [-11.546, 0.0, 13.316], [-2.886, 2.857, 13.316], [-5.773, 2.857, 13.316], [-8.659, 0.0, 11.302], [-11.546, 0.0, 11.302], [-2.886, 2.857, 11.302], [-5.773, 2.857, 11.302], [-8.659, 2.857, 11.302], [-11.546, 2.857, 11.302], [-2.886, 0.0, 11.302], [-5.773, 0.0, 11.302], [-7.216, 1.428, 11.246], [-10.102, 1.428, 11.246], [-1.443, 4.285, 11.246], [-4.33, 4.285, 11.246], [-7.216, -1.428, 11.246], [-10.102, -1.428, 11.246], [-1.443, 1.428, 11.246], [-4.33, 1.428, 11.246], [-7.216, -1.428, 9.144], [-10.102, -1.428, 9.144], [-1.443, 1.428, 9.144], [-4.33, 1.428, 9.144], [-7.216, 1.428, 9.144], [-10.102, 1.428, 9.144], [-1.443, 4.285, 9.144], [-4.33, 4.285, 9.144], [-5.773, 0.0, 9.229], [-8.659, 0.0, 9.229], [0.0, 2.857, 9.229], [-2.886, 2.857, 9.229], [-5.773, 2.857, 9.229], [-8.659, 2.857, 9.229], [0.0, 5.714, 9.229], [-2.886, 0.0, 9.229], [-5.773, 2.857, 7.307], [-8.659, 2.857, 7.307], [0.0, 0.0, 7.307], [-2.886, 0.0, 7.307], [-5.773, 0.0, 7.307], [-8.659, 0.0, 7.307], [0.0, 2.857, 7.307], [-2.886, 2.857, 7.307], [-4.33, 4.285, 7.034], [-7.216, -1.428, 7.034], [-10.102, -1.428, 7.034], [-1.443, 1.428, 7.034], [-4.33, 1.428, 7.034], [-7.216, 1.428, 7.034], [-10.102, 1.428, 7.034], [-1.443, 4.285, 7.034]]}}, {"contact_thickness": "6 planes", "contact_strains": [-0.0025, -0.0127], "area_A2": 65.97, "weight": 0.5, "values": {"electron_barrier_eV": 0.393, "hole_barrier_eV": 1.356, "work_function_of_slab_underside_eV": 3.776, "vacuum_level_change_on_adding_sheet_eV": 0.121, "rigid_work_of_separation_J_per_m2": 0.583, "spacing_between_outer_planes_A": 2.98}, "largest_force_eV_per_A": 0.025, "structure_from_learned_potential": {"cell_A": [[0.0, 5.714, 0.0], [-11.546, -2.857, 0.0], [0.0, 0.0, 30.856]], "symbols": ["W", "Se", "Se", "W", "Se", "Se", "W", "Se", "Se", "W", "Se", "Se", "W", "Se", "Se", "W", "Se", "Se", "W", "Se", "Se", "V", "V", "V", "V", "V", "V", "V", "V", "N", "N", "N", "N", "N", "N", "N", "N", "V", "V", "V", "V", "V", "V", "V", "V", "N", "N", "N", "N", "N", "N", "N", "N", "V", "V", "V", "V", "V", "V", "V", "V", "N", "N", "N", "N", "N", "N", "N", "N", "V", "V", "V", "V", "V", "V", "V", "V", "N", "N", "N", "N", "N", "N", "N", "N", "V", "V", "V", "V", "V", "V", "V", "V", "N", "N", "N", "N", "N", "N", "N", "N", "V", "V", "V", "V", "V", "V", "V", "V", "N", "N", "N", "N", "N", "N", "N", "N"], "positions_A": [[-14.274, 3.779, 22.174], [-14.277, 5.674, 23.856], [-14.283, 5.677, 20.5], [-10.972, 3.772, 22.171], [-10.981, 5.673, 23.847], [-10.998, 5.673, 20.513], [-12.635, 6.623, 22.174], [-12.624, 8.532, 23.842], [-12.617, 8.524, 20.527], [-7.67, 3.767, 22.173], [-7.682, 5.675, 23.842], [-7.689, 5.668, 20.524], [-9.335, 6.628, 22.171], [-9.324, 8.53, 23.845], [-9.306, 8.53, 20.517], [-4.379, 3.763, 22.176], [-4.38, 5.676, 23.842], [-4.379, 5.666, 20.539], [-6.033, 6.635, 22.173], [-6.027, 8.53, 23.854], [-6.016, 8.534, 20.5], [0.012, 0.033, 17.386], [-2.943, 0.042, 17.376], [-5.729, 0.04, 17.376], [-8.68, 0.034, 17.39], [0.072, 2.79, 17.422], [-2.911, 2.792, 17.432], [-5.765, 2.79, 17.432], [-8.746, 2.797, 17.417], [-10.071, -1.444, 17.637], [-1.437, 1.418, 17.609], [-4.336, 1.426, 17.672], [-7.235, 1.419, 17.607], [-10.142, 1.413, 17.634], [-1.45, 4.28, 17.521], [-4.334, 4.275, 17.579], [-7.218, -1.435, 17.523], [-10.102, 1.428, 15.602], [-1.443, 4.285, 15.602], [-4.33, 4.285, 15.602], [-7.216, -1.428, 15.602], [-10.102, -1.428, 15.602], [-1.443, 1.428, 15.602], [-4.33, 1.428, 15.602], [-7.216, 1.428, 15.602], [-8.659, 2.857, 15.417], [-11.546, 2.857, 15.417], [-2.886, 0.0, 15.417], [-5.773, 0.0, 15.417], [-8.659, 0.0, 15.417], [-11.546, 0.0, 15.417], [-2.886, 2.857, 15.417], [-5.773, 2.857, 15.417], [-8.659, 0.0, 13.232], [-11.546, 0.0, 13.232], [-2.886, 2.857, 13.232], [-5.773, 2.857, 13.232], [-8.659, 2.857, 13.232], [-11.546, 2.857, 13.232], [-2.886, 0.0, 13.232], [-5.773, 0.0, 13.232], [-7.216, 1.428, 13.421], [-10.102, 1.428, 13.421], [-1.443, 4.285, 13.421], [-4.33, 4.285, 13.421], [-7.216, -1.428, 13.421], [-10.102, -1.428, 13.421], [-1.443, 1.428, 13.421], [-4.33, 1.428, 13.421], [-7.216, -1.428, 11.414], [-10.102, -1.428, 11.414], [-1.443, 1.428, 11.414], [-4.33, 1.428, 11.414], [-7.216, 1.428, 11.414], [-10.102, 1.428, 11.414], [-1.443, 4.285, 11.414], [-4.33, 4.285, 11.414], [-5.773, 0.0, 11.204], [-8.659, 0.0, 11.204], [0.0, 2.857, 11.204], [-2.886, 2.857, 11.204], [-5.773, 2.857, 11.204], [-8.659, 2.857, 11.204], [0.0, 5.714, 11.204], [-2.886, 0.0, 11.204], [-5.773, 2.857, 9.05], [-8.659, 2.857, 9.05], [0.0, 0.0, 9.05], [-2.886, 0.0, 9.05], [-5.773, 0.0, 9.05], [-8.659, 0.0, 9.05], [0.0, 2.857, 9.05], [-2.886, 2.857, 9.05], [-4.33, 4.285, 9.206], [-7.216, -1.428, 9.206], [-10.102, -1.428, 9.206], [-1.443, 1.428, 9.206], [-4.33, 1.428, 9.206], [-7.216, 1.428, 9.206], [-10.102, 1.428, 9.206], [-1.443, 4.285, 9.206], [-4.33, 1.428, 7.258], [-7.216, 1.428, 7.258], [-10.102, 1.428, 7.258], [-1.443, 4.285, 7.258], [-4.33, 4.285, 7.258], [-7.216, -1.428, 7.258], [-10.102, -1.428, 7.258], [-1.443, 1.428, 7.258], [-2.886, 2.857, 7.0], [-5.773, 2.857, 7.0], [-8.659, 2.857, 7.0], [-11.546, 2.857, 7.0], [-2.886, 0.0, 7.0], [-5.773, 0.0, 7.0], [-8.659, 0.0, 7.0], [-11.546, 0.0, 7.0]]}, "structure_after_dft": {"cell_A": [[0.0, 5.714, 0.0], [-11.546, -2.857, 0.0], [0.0, 0.0, 30.856]], "symbols": ["W", "Se", "Se", "W", "Se", "Se", "W", "Se", "Se", "W", "Se", "Se", "W", "Se", "Se", "W", "Se", "Se", "W", "Se", "Se", "V", "V", "V", "V", "V", "V", "V", "V", "N", "N", "N", "N", "N", "N", "N", "N", "V", "V", "V", "V", "V", "V", "V", "V", "N", "N", "N", "N", "N", "N", "N", "N", "V", "V", "V", "V", "V", "V", "V", "V", "N", "N", "N", "N", "N", "N", "N", "N", "V", "V", "V", "V", "V", "V", "V", "V", "N", "N", "N", "N", "N", "N", "N", "N", "V", "V", "V", "V", "V", "V", "V", "V", "N", "N", "N", "N", "N", "N", "N", "N", "V", "V", "V", "V", "V", "V", "V", "V", "N", "N", "N", "N", "N", "N", "N", "N"], "positions_A": [[-14.27, 3.792, 22.159], [-14.276, 5.69, 23.828], [-14.28, 5.693, 20.482], [-10.968, 3.788, 22.16], [-10.98, 5.69, 23.827], [-10.996, 5.689, 20.49], [-12.631, 6.642, 22.16], [-12.621, 8.55, 23.824], [-12.609, 8.543, 20.497], [-7.669, 3.786, 22.16], [-7.681, 5.692, 23.825], [-7.695, 5.686, 20.496], [-9.334, 6.644, 22.16], [-9.32, 8.547, 23.826], [-9.304, 8.545, 20.493], [-4.377, 3.784, 22.159], [-4.378, 5.694, 23.822], [-4.38, 5.686, 20.502], [-6.032, 6.648, 22.159], [-6.023, 8.546, 23.828], [-6.016, 8.55, 20.483], [-0.012, 0.013, 17.386], [-2.906, 0.044, 17.377], [-5.752, 0.041, 17.378], [-8.644, 0.003, 17.39], [0.054, 2.818, 17.404], [-2.884, 2.825, 17.41], [-5.776, 2.822, 17.409], [-8.708, 2.823, 17.401], [-10.081, -1.443, 17.648], [-1.433, 1.43, 17.64], [-4.329, 1.437, 17.664], [-7.228, 1.427, 17.639], [-10.121, 1.415, 17.643], [-1.449, 4.28, 17.593], [-4.329, 4.288, 17.606], [-7.206, -1.436, 17.597], [-10.102, 1.428, 15.578], [-1.443, 4.285, 15.578], [-4.33, 4.285, 15.578], [-7.216, -1.428, 15.578], [-10.102, -1.428, 15.578], [-1.443, 1.428, 15.578], [-4.33, 1.428, 15.578], [-7.216, 1.428, 15.578], [-8.659, 2.857, 15.429], [-11.546, 2.857, 15.429], [-2.886, 0.0, 15.429], [-5.773, 0.0, 15.429], [-8.659, 0.0, 15.429], [-11.546, 0.0, 15.429], [-2.886, 2.857, 15.429], [-5.773, 2.857, 15.429], [-8.659, 0.0, 13.232], [-11.546, 0.0, 13.232], [-2.886, 2.857, 13.232], [-5.773, 2.857, 13.232], [-8.659, 2.857, 13.232], [-11.546, 2.857, 13.232], [-2.886, 0.0, 13.232], [-5.773, 0.0, 13.232], [-7.216, 1.428, 13.432], [-10.102, 1.428, 13.432], [-1.443, 4.285, 13.432], [-4.33, 4.285, 13.432], [-7.216, -1.428, 13.432], [-10.102, -1.428, 13.432], [-1.443, 1.428, 13.432], [-4.33, 1.428, 13.432], [-7.216, -1.428, 11.414], [-10.102, -1.428, 11.414], [-1.443, 1.428, 11.414], [-4.33, 1.428, 11.414], [-7.216, 1.428, 11.414], [-10.102, 1.428, 11.414], [-1.443, 4.285, 11.414], [-4.33, 4.285, 11.414], [-5.773, 0.0, 11.21], [-8.659, 0.0, 11.21], [0.0, 2.857, 11.21], [-2.886, 2.857, 11.21], [-5.773, 2.857, 11.21], [-8.659, 2.857, 11.21], [0.0, 5.714, 11.21], [-2.886, 0.0, 11.21], [-5.773, 2.857, 9.074], [-8.659, 2.857, 9.074], [0.0, 0.0, 9.074], [-2.886, 0.0, 9.074], [-5.773, 0.0, 9.074], [-8.659, 0.0, 9.074], [0.0, 2.857, 9.074], [-2.886, 2.857, 9.074], [-4.33, 4.285, 9.216], [-7.216, -1.428, 9.216], [-10.102, -1.428, 9.216], [-1.443, 1.428, 9.216], [-4.33, 1.428, 9.216], [-7.216, 1.428, 9.216], [-10.102, 1.428, 9.216], [-1.443, 4.285, 9.216], [-4.33, 1.428, 7.269], [-7.216, 1.428, 7.269], [-10.102, 1.428, 7.269], [-1.443, 4.285, 7.269], [-4.33, 4.285, 7.269], [-7.216, -1.428, 7.269], [-10.102, -1.428, 7.269], [-1.443, 1.428, 7.269], [-2.886, 2.857, 6.988], [-5.773, 2.857, 6.988], [-8.659, 2.857, 6.988], [-11.546, 2.857, 6.988], [-2.886, 0.0, 6.988], [-5.773, 0.0, 6.988], [-8.659, 0.0, 6.988], [-11.546, 0.0, 6.988]]}}], "run_times": ["starting structure from the learned potential PET-MAD, 2 runs (101 to 117 atoms): 63 to 72 s each on 16 vCPUs (AMD EPYC).", "r²SCAN+rVV10 relaxation in our DFT code, 2 runs (101 to 117 atoms): 304 to 687 s each on 60 vCPUs (AMD EPYC).", "r²SCAN+rVV10 single point in our DFT code, 2 runs (101 to 117 atoms): 171 to 238 s each on 60 vCPUs (AMD EPYC).", "r²SCAN+rVV10 single points on the whole and its two parts in our DFT code, 2 runs (101 to 117 atoms): 121 to 209 s each on 60 vCPUs (AMD EPYC)."]}